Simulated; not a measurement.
{"formula": "AgCd2AlTe4", "space_group": "I-42m", "property": "relaxed structure and formation energy", "method": {"name": "r²SCAN+rVV10", "program": "dft", "known_error": "On compounds with a large volume per atom in our tests, it missed measured formation enthalpies by 0.06 eV per atom and volumes by 1.7% on average. Its competing phases and elements may have used one too. Put on one zero, their energies agreed within 0.13 meV per atom in nine of ten, but about one magnetic run in fifty ended in another state."}, "notes": ["A learned potential took the relaxation's first steps, and DFT finished it. No distortion of lower symmetry was looked for, except any that an order of spins or orbitals brings, so the crystal may be unstable against one.", "The values with spin–orbit coupling rest on a further run, with no atom moved. All the others leave it out.", "The hull is built from a list of measured and predicted phases of these elements, in the same method. Most of those were relaxed by a learned potential and then loosely by DFT, which in a few left the potential's cell as it was.", "In our tests the cohesive energies of 22 transition metals missed by 0.4 eV per atom on average, and a compound carries its elements' errors in proportion.", "The formation energy is relative to fcc Ag, hcp Cd, fcc Al and trigonal Te.", "Our list of phases has no other structure of this formula, so none was compared.", "r²SCAN+rVV10 puts Cu's and Ag's filled d levels too high, so such a compound's gap is typically 0.6 to 1.1 eV too narrow, and can close.", "With spin–orbit coupling a gap in r²SCAN+rVV10 is usually too narrow, so it needn't be nearer the real one than the gap without."], "values": {"formation_energy_eV_per_atom": -0.456, "energy_above_hull_meV_per_atom": 1, "cohesive_energy_eV_per_atom": 2.91, "band_gap_eV": 1.41, "gap_is_direct": true, "least_direct_gap_eV": 1.41, "density_g_per_cm3": 5.58, "volume_Å3_per_atom": 32.37, "magnetic_order": "none", "formation_energy_with_spin_orbit_eV_per_atom": -0.447, "band_gap_with_spin_orbit_eV": 1.21, "least_direct_gap_with_spin_orbit_eV": 1.21, "dimensions_of_bonding": 3, "is_polar": false, "nearest_neighbours_Å": {"Al–Te": 2.63, "Ag–Te": 2.79, "Cd–Te": 2.82}, "neighbours": {"Ag": "4 Te at 2.79 Å [AgTe₄ tetrahedron, angles 106 to 116°]", "Cd": "4 Te at 2.82 Å [CdTe₄ tetrahedron]", "Al": "4 Te at 2.63 Å [AlTe₄ tetrahedron]", "Te": "1 Al at 2.63 Å, 1 Ag at 2.79 Å and 2 Cd at 2.82 Å"}, "lowest_mixture_of_other_formulas": [{"formula": "CdTe", "space_group": "F-43m", "share_of_atoms": 0.5, "formation_energy_eV_per_atom": -0.517, "structure_is_from": "the Materials Project"}, {"formula": "AgAlTe2", "space_group": "I-42d", "share_of_atoms": 0.5, "formation_energy_eV_per_atom": -0.398, "structure_is_from": "the Materials Project"}], "energy_above_that_mixture_meV_per_atom": 1}, "structure": {"cell": {"a": 6.43, "c": 12.526}, "sites": [["Ag", "2a", 0, 0, 0], ["Cd", "4d", 0, 0.5, 0.25], ["Al", "2b", 0, 0, 0.5], ["Te", "8i", 0.2391, 0.2391, 0.3825]], "relaxed_in": "r²SCAN+rVV10", "before_relaxation": {"source": "a calculated one, made by putting other elements into a structure from the Materials Project or the Crystallography Open Database and relaxing it with the learned potential PET-OMat", "space_group": "I-42m", "cell": {"a": 6.491, "c": 12.823}, "sites": [["Ag", "2a", 0, 0, 0], ["Cd", "4d", 0, 0.5, 0.25], ["Al", "2b", 0, 0, 0.5], ["Te", "8i", 0.2391, 0.2391, 0.3828]]}}, "notes_on_the_results": {"notes": ["Through its 4 Te, Ag shares corners with 8 Cd and 4 Al. Through its 4 Te, Cd shares corners with 4 Ag, 4 Cd (Cd–Te–Cd 108°) and 4 Al. Through its 4 Te, Al shares corners with 4 Ag and 8 Cd.", "The relaxed crystal is itself among the listed phases, one from Alexandria.", "No moments survive from a start with parallel spins.", "The band gap is direct, at Γ."]}, "run_times": {"relaxation_and_ground_state": ["The learned potential PET-MAD, first guess at the structure, which DFT may not use (8 atoms): 10 s on 4 vCPUs (Intel Xeon).", "r²SCAN+rVV10 single point, 3 runs (8 atoms): from 7 s (3×3×3 k-mesh) to 15 s (147 k-points) on 4 vCPUs (Intel Xeon), summing to 35 s.", "r²SCAN+rVV10 relaxation (8 atoms, 32 k-points, 5 steps): 4 s on one H100 GPU.", "r²SCAN+rVV10 single point with band energies, 2 runs (8 atoms, 32 k-points): 9 s (bands at 3 k-points) and 17 s (bands at 39 k-points) on 4 vCPUs.", "r²SCAN+rVV10+SOC single point with band energies (8 atoms, 3×3×3 k-mesh, bands at 8 k-points): 20 s on 4 vCPUs (Intel Xeon 6975P-C).", "r²SCAN+rVV10+SOC single point with band energies (8 atoms, 3×3×3 k-mesh, with a search for the band edges over many further k-points): 7 s on 16 vCPUs (AMD EPYC).", "Together these used 7.9 vCPU-minutes and 4 s of an H100."]}}